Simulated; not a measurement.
{"formula": "Fe3P", "space_group": "I-4", "property": "cell", "units": {"volume": "Å³ per atom", "a": "Å", "c": "Å"}, "notes": ["A calculated cell leaves out zero-point and thermal expansion, unless its method names them.", "The starting structure is a calculated one from the Materials Project, with 16 atoms in the primitive cell.", "The ground states with a U are in PBE+U (U = 3.5 eV on Fe).", "Each ground state has the lowest of a few collinear magnetic orders, which needn't be the real crystal's.", "A method without structure_from relaxed the crystal itself. Its time sums all of its runs on this crystal, with any search of magnetic orders. A method with structure_from starts from that ground state, whose runs its time leaves out, and so does one with relaxed_again_from, which then relaxes the crystal by its own method. Runs on elements and free atoms, which many crystals share, are mostly left out too. Machines differ, so like runs' times can differ severalfold. K-points are counted before symmetry."], "calculated": {"the local density approximation": [{"method": "LDA", "program": "our DFT code", "values": {"volume": 10.25, "a": 8.762, "c": 4.274}, "magnetic_order": "ferromagnetic", "vCPU_hours": 16, "longest_run": "Our DFT code, LDA single point (32 atoms, 96 k-points, spin-polarised, light settings): 9.4 min on 16 vCPUs (Intel Xeon)"}], "GGAs": [{"method": "AM05", "program": "VASP 6.6.1", "values": {"volume": 10.61, "a": 8.875, "c": 4.311}, "magnetic_order": "ferromagnetic"}, {"method": "BLYP", "program": "our DFT code", "values": {"volume": 11.8, "a": 9.217, "c": 4.445}, "magnetic_order": "ferromagnetic", "vCPU_hours": 3.6, "longest_run": "Our DFT code, BLYP single point, with its SCF unconverged (16 atoms, 160 k-points, spin-polarised, light settings): 5.5 min on 4 vCPUs (AMD EPYC)"}, {"method": "PBE", "program": "our DFT code", "values": {"volume": 11.18, "a": 9.044, "c": 4.373}, "magnetic_order": "ferromagnetic", "vCPU_hours": 32, "longest_run": "Our DFT code, PBE relaxation (32 atoms, 108 k-points, spin-polarised, 10 steps): 51 min on 32 vCPUs (AMD EPYC)"}, {"method": "PBEsol", "program": "our DFT code", "values": {"volume": 10.67, "a": 8.896, "c": 4.313}, "magnetic_order": "ferromagnetic", "vCPU_hours": 14, "longest_run": "Our DFT code, PBEsol relaxation (32 atoms, 108 k-points, spin-polarised, 11 steps): 16 min on 16 vCPUs (Intel Xeon)"}, {"method": "revPBE", "program": "our DFT code", "values": {"volume": 11.43, "a": 9.113, "c": 4.403}, "magnetic_order": "ferromagnetic", "vCPU_hours": 4.0, "longest_run": "Our DFT code, revPBE relaxation (32 atoms, 108 k-points, spin-polarised, 7 steps): 3.2 min on 16 vCPUs (Intel Xeon)"}, {"method": "RPBE", "program": "our DFT code", "values": {"volume": 11.53, "a": 9.143, "c": 4.414}, "magnetic_order": "ferromagnetic", "vCPU_hours": 3.3, "longest_run": "Our DFT code, RPBE single point (16 atoms, 160 k-points, spin-polarised, light settings): 3.0 min on 16 vCPUs (Intel Xeon)"}, {"method": "PBEsol, at 300 K with vibrations, on the crystal relaxed again in that", "program": "Our DFT code; the learned potential PET-OMat", "relaxed_again_from": "r²SCAN", "calculation": "quasi-harmonic phonons", "magnetic_order_of_its_ground_state": "ferromagnetic", "notes": ["Learned potentials only chose its wavevectors and screened its stability."], "values": {"volume": 10.79}, "details": {"volume": "and 10.67 without them"}, "vCPU_hours": 12, "longest_run": "Our DFT code, PBEsol single point (32 atoms, 80 k-points, spin-polarised): 2.7 min on 16 vCPUs (Intel Xeon)"}], "GGAs with dispersion forces": [{"method": "BEEF-vdW", "program": "VASP 6.6.1", "values": {"volume": 11.42, "a": 9.114, "c": 4.398}, "magnetic_order": "ferromagnetic"}, {"method": "optB86b-vdW", "program": "VASP 6.6.1", "values": {"volume": 10.96, "a": 8.979, "c": 4.349}, "magnetic_order": "ferromagnetic"}, {"method": "optB88-vdW", "program": "VASP 6.6.1", "values": {"volume": 11.19, "a": 9.049, "c": 4.374}, "magnetic_order": "ferromagnetic"}, {"method": "PBE+D3", "program": "our DFT code", "values": {"volume": 10.8, "a": 8.937, "c": 4.328}, "magnetic_order": "ferromagnetic", "vCPU_hours": 10, "longest_run": "Our DFT code, PBE+D3 single point (32 atoms, 90 k-points, spin-polarised, light settings): 9.2 min on 16 vCPUs (Intel Xeon)"}, {"method": "rev-vdW-DF2", "program": "VASP 6.6.1", "values": {"volume": 10.97, "a": 8.984, "c": 4.35}, "magnetic_order": "ferromagnetic"}, {"method": "revPBE+D3", "program": "our DFT code", "values": {"volume": 10.68, "a": 8.901, "c": 4.315}, "magnetic_order": "ferromagnetic", "vCPU_hours": 8.8, "longest_run": "Our DFT code, revPBE+D3 single point (32 atoms, 90 k-points, spin-polarised, light settings): 5.9 min on 16 vCPUs (AMD EPYC)"}, {"method": "rVV10", "program": "VASP 6.6.1", "values": {"volume": 11.3, "a": 9.079, "c": 4.386}, "magnetic_order": "ferromagnetic"}, {"method": "vdW-DF-cx", "program": "VASP 6.6.1", "values": {"volume": 10.8, "a": 8.935, "c": 4.33}, "magnetic_order": "ferromagnetic"}, {"method": "vdW-DF2", "program": "VASP 6.6.1", "values": {"volume": 12.07, "a": 9.293, "c": 4.472}, "magnetic_order": "ferromagnetic"}, {"method": "vdW-DF3-opt2", "program": "VASP 6.6.1", "values": {"volume": 10.92, "a": 8.97, "c": 4.344}, "magnetic_order": "ferromagnetic"}], "meta-GGAs": [{"method": "LAK", "program": "VASP 6.6.1", "values": {"volume": 12.63, "a": 9.259, "c": 4.713}, "magnetic_order": "ferromagnetic"}, {"method": "MS2", "program": "VASP 6.6.1", "notes": ["In our tests on magnetic metals, MS2's runs in VASP on one structure settled in states up to 0.17 eV per atom apart."], "values": {"volume": 10.96, "a": 8.997, "c": 4.334}, "magnetic_order": "ferromagnetic"}, {"method": "OFR2", "program": "VASP 6.6.1", "values": {"volume": 10.92, "a": 9.003, "c": 4.312}, "magnetic_order": "ferromagnetic"}, {"method": "revTPSS", "program": "VASP 6.6.1", "values": {"volume": 10.76, "a": 8.935, "c": 4.311}, "magnetic_order": "ferromagnetic"}, {"method": "r²SCAN", "program": "our DFT code", "values": {"volume": 11.36, "a": 9.115, "c": 4.377}, "magnetic_order": "ferromagnetic", "vCPU_hours": 2.5, "H100_GPU_hours": 0.0041, "longest_run": "Our DFT code, r²SCAN single point with band energies (16 atoms, 648 k-points, bands at 193 k-points, spin-polarised): 7.0 min on 4 vCPUs (Intel Xeon Platinum 8488C)"}, {"method": "r²SCAN", "program": "VASP 6.6.1", "values": {"volume": 11.33, "a": 9.109, "c": 4.372}, "magnetic_order": "ferromagnetic"}, {"method": "r²SCAN+D3", "program": "our DFT code", "values": {"volume": 11.18, "a": 9.067, "c": 4.353}, "magnetic_order": "ferromagnetic", "vCPU_hours": 4.7, "longest_run": "Our DFT code, r²SCAN+D3 relaxation (32 atoms, 108 k-points, spin-polarised, 10 steps): 2.6 min on 16 vCPUs (Intel Xeon)"}, {"method": "r²SCAN+D4", "program": "our DFT code", "values": {"volume": 11.25, "a": 9.085, "c": 4.362}, "magnetic_order": "ferromagnetic", "vCPU_hours": 4.3, "longest_run": "Our DFT code, r²SCAN+D4 relaxation (32 atoms, 108 k-points, spin-polarised, 10 steps): 2.4 min on 16 vCPUs (Intel Xeon)"}, {"method": "r²SCAN+rVV10", "program": "our DFT code", "values": {"volume": 11.25, "a": 9.085, "c": 4.362}, "magnetic_order": "ferromagnetic", "vCPU_hours": 5.4, "longest_run": "Our DFT code, r²SCAN+rVV10 relaxation (32 atoms, 108 k-points, spin-polarised, 10 steps): 4.0 min on 16 vCPUs (Intel Xeon)"}, {"method": "r²SCAN, at 300 K with vibrations", "program": "Our DFT code; the learned potential PET-OMat", "structure_from": "r²SCAN", "calculation": "quasi-harmonic phonons", "magnetic_order_of_its_ground_state": "ferromagnetic", "notes": ["Learned potentials only chose its wavevectors and screened its stability."], "values": {"volume": 11.53}, "details": {"volume": "and 11.36 without them"}, "vCPU_hours": 22, "longest_run": "Our DFT code, r²SCAN single point (32 atoms, 72 k-points, spin-polarised): 6.0 min on 16 vCPUs (Intel Xeon)"}], "functionals with a Hubbard U": [{"method": "PBE+U", "program": "our DFT code", "values": {"volume": 13.5}, "magnetic_order": "antiferromagnetic", "vCPU_hours": 564, "longest_run": "Our DFT code, PBE+U relaxation (16 atoms, 180 k-points, spin-polarised, 14 steps): 68 min on 32 vCPUs (Intel Xeon)", "notes_on_the_results": {"notes": ["Its relaxed structure has space group P1."]}}], "hybrid functionals": [{"method": "B3LYP", "program": "our DFT code", "values": {"volume": 12.83, "a": 9.319, "c": 4.729}, "magnetic_order": "antiferromagnetic, undecided", "vCPU_hours": 215, "H100_GPU_hours": 0.0041, "longest_run": "Our DFT code, B3LYP relaxation (32 atoms, 48 k-points, spin-polarised, 8 steps): 3.1 h on 32 vCPUs (AMD EPYC)"}, {"method": "HSE06", "program": "our DFT code", "values": {"volume": 12.62, "a": 9.206, "c": 4.767}, "magnetic_order": "ferromagnetic", "vCPU_hours": 159, "H100_GPU_hours": 0.0041, "longest_run": "Our DFT code, HSE06 relaxation (16 atoms, 96 k-points, spin-polarised, 14 steps): 2.2 h on 32 vCPUs (AMD EPYC)"}, {"method": "HSE06+D3", "program": "our DFT code", "values": {"volume": 11.54, "a": 9.109, "c": 4.449}, "magnetic_order": "ferromagnetic, undecided", "vCPU_hours": 69, "longest_run": "Our DFT code, HSE06+D3 relaxation (32 atoms, 48 k-points, spin-polarised, 6 steps): 64 min on 32 vCPUs (AMD EPYC)"}, {"method": "HSEsol", "program": "our DFT code", "values": {"volume": 11.58, "a": 9.115, "c": 4.46}, "magnetic_order": "ferromagnetic, undecided", "vCPU_hours": 82, "H100_GPU_hours": 0.0041, "longest_run": "Our DFT code, HSEsol relaxation (32 atoms, 48 k-points, spin-polarised, 5 steps): 91 min on 32 vCPUs (Intel Xeon)"}, {"method": "PBE0", "program": "our DFT code", "values": {"volume": 12.61, "a": 9.202, "c": 4.767}, "magnetic_order": "ferromagnetic", "vCPU_hours": 309, "H100_GPU_hours": 0.0041, "longest_run": "Our DFT code, PBE0 single point (32 atoms, 48 k-points, spin-polarised): 1.8 h on 32 vCPUs (Intel Xeon)"}, {"method": "r²SCAN0", "program": "our DFT code", "values": {"volume": 12.87, "a": 9.305, "c": 4.757}, "magnetic_order": "ferromagnetic", "vCPU_hours": 258, "H100_GPU_hours": 0.0041, "longest_run": "Our DFT code, r²SCAN0 relaxation (32 atoms, 48 k-points, spin-polarised, 8 steps): 3.6 h on 32 vCPUs (AMD EPYC)"}, {"method": "r²SCANh", "program": "our DFT code", "values": {"volume": 11.74, "a": 9.178, "c": 4.459}, "magnetic_order": "ferromagnetic, undecided", "vCPU_hours": 63, "H100_GPU_hours": 0.0041, "longest_run": "Our DFT code, r²SCANh relaxation (32 atoms, 48 k-points, spin-polarised, 6 steps): 48 min on 32 vCPUs (AMD EPYC)"}]}, "without_a_value": [{"methods": ["SCAN in VASP"], "why": "Our set-up doesn't run it."}, {"methods": ["AFQMC on the volume, on r²SCAN in our DFT code"], "why": "Our set-up doesn't run it: As it's set up here, AFQMC walks closed shells at one k-point, so it takes only an insulator without moments, and this crystal isn't one."}]}